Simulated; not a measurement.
{"formula": "V6FePd", "space_group": "Pm-3", "property": "orbital make-up of the electronic states", "method": {"name": "r²SCAN, with Löwdin's projections of the states", "program": "our DFT code", "known_error": "In our tests on 61 crystals, our DFT code and VASP agreed within 0.05 eV on a centre and 1 point on a share nine times in ten, but another choice of orbitals often changes a share by 10 to 60% of itself, and typically moves a centre by 0.1 eV, or by 0.3 for an early metal's d and 0.7 for a metal's p."}, "notes": ["Our DFT code projects the states on free atoms' orbitals, made orthogonal by Löwdin's method, and our own script averages over energy, so counts and shares are approximate.", "A shell's centre is the mean energy of the middle 80% of its filled states, over all its element's atoms, and its marks are the means around their 10% and 90% points. Its count includes its share of the bonds, so a formally empty shell has one too.", "Energies are from the Fermi level, and states are counted down to −12 eV, or −17 for V 3d. A shell may have gaps between its marks, so its centre is a mean and needn't be a level. Weight in a distant band can pull a mark far out, and the centre too.", "Densities of states are of both spins, and are converged to about 5%, except beside narrow peaks and in dips. Those at the Fermi level are averaged over about 0.1 eV, so beside a steep edge they take in its tail.", "The rest of the states lies in shells that aren't named, such as most elements' outer s, or in no orbital, as between the atoms. Most metals' empty p shells aren't projected on, so their neighbours' counts and shares take in part of that weight.", "The remaining notes are on the crystal's structure and ground state.", "r²SCAN puts the magnetic metals Cr, Fe and Co too low in energy beside many of their compounds, so one that has been made can seem unstable, most of all where that element is among its competing phases.", "r²SCAN can give a metal moments that are too large, or that the real one lacks, and can choose the wrong order."], "values": {"filled_shells": {"V 3d": {"electrons_per_atom": 4.0, "centre_eV": -1.72, "lower_mark_eV": -4.0, "upper_mark_eV": -0.5}, "Fe 3d": {"electrons_per_atom": 6.8, "centre_eV": -2.45, "lower_mark_eV": -3.6, "upper_mark_eV": -0.8}, "Pd 4d": {"electrons_per_atom": 9.0, "centre_eV": -4.79, "lower_mark_eV": -5.3, "upper_mark_eV": -3.1}}, "states_at_the_fermi_level_per_eV_per_atom": 0.69, "mean_states_per_eV_per_atom_in_ranges_from_the_fermi_level": {"−1.5 to 0 eV": 1.29, "−0.3 to 0 eV": 0.69, "0 to 0.3 eV": 1.25, "0 to 1.5 eV": 1.09}, "shares_at_the_fermi_level_percent": {"V 3d": 79, "Fe 3d": 8, "Pd 4d": 4, "the rest": 8}, "states_at_the_fermi_level_per_eV_per_atom_of_its_element": {"V 3d": 0.73, "Fe 3d": 0.44, "Pd 4d": 0.24}}, "structure": {"cell": {"a": 4.717}, "sites": [["V", "6f", 0.2436, 0, 0.5], ["Fe", "1a", 0, 0, 0], ["Pd", "1b", 0.5, 0.5, 0.5]], "relaxed_in": "r²SCAN", "starting_structure": "a guess, made by putting other elements into another crystal's structure, and relaxing or resizing it with learned potentials"}, "ground_state": {"method": "r²SCAN", "program": "our DFT code", "energy_above_hull_meV_per_atom": 9, "magnetic_order": "antiferromagnetic"}, "notes_on_the_results": {"notes": ["Within 1.5 eV of the Fermi level the density of states, per eV and atom and averaged over about 0.1 eV, is highest (1.92) at −1.20 eV. It stays above half of that from −1.78 to −0.63 eV, which reaches beyond those 1.5 eV. Within 1.5 eV of the Fermi level it is lowest (0.64) at −0.10 eV."]}, "run_times": {"this_property": ["Our DFT code, r²SCAN single point with density of states (16 atoms, 7×7×7 k-mesh, 12×12×12 k-mesh for the density of states, spin-polarised): 37 s on 16 vCPUs (AMD EPYC)."]}}